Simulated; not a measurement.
{"formula": "C16H18O3", "space_group": "P2_1", "property": "Bader charges", "method": {"name": "r²SCAN+rVV10, with Bader's analysis of the density", "program": "our DFT code", "known_error": "In our tests on over 100 crystals, our DFT code's and VASP's mean charges of an element differed by 0.01 e in the median, and by about 0.3 e at most, in perchlorates, where our DFT code's match a calculation with all the electrons."}, "notes": ["Sites are numbered by element in the order of the structure's list, and are given only where an element's atoms differ by 0.05 e or more.", "A Bader charge is not an oxidation state: in a salt it's usually smaller, and in an alloy it also counts how the atoms share the space.", "Our own script averages the atoms' charges, and gives any maximum of the density on a bond between two like atoms of a non-metal or metalloid to those atoms.", "The remaining notes are on the crystal's structure and ground state.", "In a crystal of molecules, the gap in r²SCAN+rVV10 was typically 35 to 45% narrower than by G₀W₀ in our tests."], "values": {"mean_charges_e": {"C": 0.14, "H": 0.07, "O": -1.17}, "charges_of_unlike_sites_e": {"C1": 0.0, "C2": 0.01, "C3": -0.05, "C4": -0.02, "C5": -0.02, "C6": -0.02, "C7": 0.59, "C8": -0.07, "C9": 0.01, "C10": 0.44, "C11": 0.02, "C12": 0.05, "C13": 0.52, "C14": 0.37, "C15": -0.02, "C16": 0.46, "H1": 0.08, "H2": 0.04, "H3": 0.02, "H4": 0.03, "H5": 0.03, "H6": 0.03, "H7": 0.01, "H8": 0.05, "H9": 0.01, "H10": 0.02, "H11": 0.04, "H12": 0.02, "H13": -0.01, "H14": 0.05, "H15": 0.12, "H16": 0.04, "H17": 0.02, "H18": 0.62}, "mean_basin_volumes_Å3": {"C": 9.2, "H": 5.9, "O": 14.2}}, "structure": {"cell": {"a": 8.648, "b": 5.01, "c": 14.232, "beta": 104.68}, "sites": [["C", "2a", 0.0095, 0, 0.1743], ["C", "2a", 0.0285, 0.1694, 0.706], ["C", "2a", 0.058, 0.6496, 0.9142], ["C", "2a", 0.0828, 0.2999, 0.7949], ["C", "2a", 0.1244, 0.9596, 0.6705], ["C", "2a", 0.1237, 0.7423, 0.3512], ["C", "2a", 0.1631, 0.0684, 0.2303], ["C", "2a", 0.1919, 0.5713, 0.9783], ["C", "2a", 0.191, 0.4374, 0.5093], ["C", "2a", 0.2149, 0.9377, 0.3191], ["C", "2a", 0.2219, 0.6524, 0.4439], ["C", "2a", 0.2523, 0.2545, 0.8558], ["C", "2a", 0.2709, 0.3156, 0.964], ["C", "2a", 0.3584, 0.7973, 0.4599], ["C", "2a", 0.3666, 0.4247, 0.8144], ["C", "2a", 0.3865, 0.3677, 0.2514], ["H", "2a", -0.0042, 0.8284, 0.9269], ["H", "2a", 0.091, 0.7589, 0.6887], ["H", "2a", 0.1054, 0.9689, 0.592], ["H", "2a", 0.0932, 0.4862, 0.5422], ["H", "2a", 0.1602, 0.2499, 0.4697], ["H", "2a", 0.2143, 0.1532, 0.9955], ["H", "2a", 0.2523, 0.9811, 0.7022], ["H", "2a", 0.241, 0.6829, 0.0446], ["H", "2a", 0.2832, 0.044, 0.8517], ["H", "2a", 0.2976, 0.4028, 0.5683], ["H", "2a", 0.3602, 0.4686, 0.3134], ["H", "2a", 0.3432, 0.6363, 0.8225], ["H", "2a", 0.3495, 0.3839, 0.7371], ["H", "2a", 0.4253, 0.5108, 0.2047], ["H", "2a", 0.4646, 0.7993, 0.5193], ["H", "2a", 0.4799, 0.2196, 0.2766], ["H", "2a", 0.4915, 0.3879, 0.8516], ["H", "2a", 0.4839, 0.1571, 0.0085], ["O", "2a", 0.2456, 0.2487, 0.1916], ["O", "2a", 0.3593, 0.971, 0.3857], ["O", "2a", 0.4357, 0.3306, 0.0158]], "relaxed_in": "r²SCAN+rVV10", "starting_structure": "a measured one from the Crystallography Open Database"}, "ground_state": {"method": "r²SCAN+rVV10", "program": "our DFT code", "energy_above_hull_meV_per_atom": 183, "magnetic_order": "none"}, "notes_on_the_results": {"notes": ["The remaining notes are on the crystal's structure and ground state.", "Its volume ends 5% smaller than in the measured structure from which it began. The calculation leaves out thermal and zero-point expansion."]}, "run_times": {"this_property": ["Our DFT code, r²SCAN+rVV10 single point with Bader charges (74 atoms, 60 k-points): 39 s on 16 vCPUs (AMD EPYC)."]}}